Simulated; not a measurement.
{"formula": "Mn2VSe4", "space_group": "C2/m", "property": "plasma frequency and Fermi velocity", "method": {"name": "r²SCAN", "program": "The DFT code and BoltzTraP2 26.3.1", "known_error": "In our tests on 28 metals, its plasma frequencies missed the measured ones by 13% in the median and were mostly too high, most of all in the magnets Fe and FeSn, at 1.7 and 2.6 times the measured."}, "notes": ["BoltzTraP2 interpolated the bands from 1014 irreducible k-points. The sums over the Fermi surface are at 300 K, without spin–orbit coupling. The plasma frequency is Drude's, unscreened. All electrons are taken to have one mean free path λ, which isn't calculated. Correlations that make electrons heavier are left out.", "These are the figures of the magnetic order that is given, and can change much with that order.", "The remaining notes are on the crystal's structure and ground state.", "Without a U, r²SCAN can turn an insulating sulfide or selenide with moments into a metal, as r²SCAN did GaV₄S₈ in our tests, though most such metals had no gap in HSE06 either.", "r²SCAN can give a metal moments that are too large, or that the real one lacks, and can choose the wrong order."], "values": {"plasma_frequency_eV": 2.0, "rms_fermi_velocity_1e5_m_per_s": 2.79, "resistivity_times_mean_free_path_1e-16_ohm_m2": 37.7, "lowest_plasma_frequency_eV": 1.66, "highest_plasma_frequency_eV": 2.23, "resistivity_times_mean_free_path_along_best_axis_1e-16_ohm_m2": 31.8, "resistivity_times_mean_free_path_along_worst_axis_1e-16_ohm_m2": 46.5, "spin_polarisation_of_current_percent": 100}, "structure": {"cell": {"a": 13.185, "b": 3.768, "c": 6.48, "beta": 117.35}, "sites": [["Mn", "4i", 0.268, 0, 0.289], ["V", "2a", 0, 0, 0], ["Se", "4i", 0.1136, 0, 0.4404], ["Se", "4i", 0.3683, 0, 0.0218]], "relaxed_in": "r²SCAN", "starting_structure": "a calculated one from the Alexandria database"}, "ground_state": {"method": "r²SCAN", "program": "dft", "energy_above_hull_meV_per_atom": 33, "magnetic_order": "ferromagnetic"}, "notes_on_the_results": {"notes": ["The plasma frequency is 2.23 eV at 24° from [101], 2.05 along b and 1.66 at 17° from [10−1], with a root mean square of 2.00.", "The resistivity times λ is 31.8 × 10⁻¹⁶ Ω m² at 24° from [101], 37.7 along b and 46.5 at 17° from [10−1], with a harmonic mean of 37.7.", "The mean plasma frequency is 2.00 eV for the majority spin and 0.00 eV for the minority spin, which add in squares. In these sums the two spins have 0.40 and 0.00 states per eV and atom. With one relaxation time, the current's spin polarisation is 100%, in favour of the majority spin."]}, "run_times": {"this_property": ["r²SCAN single point with band energies, 6 runs (7 atoms, 648 k-points, spin-polarised): from 25 s (bands at 137 k-points) to 33 s (bands at 320 k-points) on 16 vCPUs (AMD EPYC), summing to 2.9 min.", "BoltzTraP2, band interpolation and Boltzmann transport, 3 runs (7 atoms, 6 bands): from 3 s (137 irreducible k-points) to 5 s (1,014 irreducible k-points) on 4 vCPUs (Intel Xeon), summing to 11 s.", "Together these used 47 vCPU-minutes."]}}